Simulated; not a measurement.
{"formula": "Na2Cr2US6", "space_group": "C2/m", "property": "Bader charges", "method": {"name": "r²SCAN, with Bader's analysis of the density", "program": "our DFT code", "known_error": "In our tests on over 100 crystals, our DFT code's and VASP's mean charges of an element differed by 0.01 e in the median, and by about 0.3 e at most, in perchlorates, where our DFT code's match a calculation with all the electrons."}, "notes": ["A Bader charge is not an oxidation state: in a salt it's usually smaller, and in an alloy it also counts how the atoms share the space.", "Our own script averages the atoms' charges, and gives any maximum of the density on a bond between two like atoms of a non-metal or metalloid to those atoms.", "The values leave out spin–orbit coupling.", "The remaining notes are on the crystal's structure and ground state.", "A partly filled 5f shell has several states in r²SCAN, and a calculation can end in one that is up to 0.1 eV per atom above the lowest, with another gap and another ranking of the magnetic orders.", "The ground state's moments on uranium are the spins alone, without the orbital moments that spin–orbit coupling brings. The real moments on uranium, and their order, may be quite different, or they may vanish.", "r²SCAN puts the filled 5f levels of uranium too high and the empty ones too low, so the real gap may be much wider than r²SCAN's.", "The ground state's two gaps alone don't show whether spin–orbit coupling has inverted the bands.", "r²SCAN can choose the wrong magnetic order, or give one to a crystal that really has none."], "caution": "The crystal's structure or ground state is in some doubt; see the notes after the results.", "structure": {"cell": {"a": 6.244, "b": 11.103, "c": 7.03, "beta": 107.1}, "sites": [["Na", "4g", 0, 0.1622, 0], ["Cr", "4h", 0, 0.3333, 0.5], ["U", "2c", 0, 0, 0.5], ["S", "4i", 0.293, 0, 0.2905], ["S", "8j", 0.2447, 0.1822, 0.7064]], "relaxed_in": "r²SCAN", "starting_structure": "a calculated one from the Alexandria database"}, "values": {"mean_charges_e": {"Na": 0.86, "Cr": 1.4, "U": 2.11, "S": -1.11}, "mean_basin_volumes_Å3": {"Na": 9.5, "Cr": 10.0, "U": 18.9, "S": 29.0}}, "ground_state": {"method": "r²SCAN", "program": "our DFT code", "energy_above_hull_meV_per_atom": 21, "magnetic_order": "ferromagnetic", "kind_of_order_is_decided_in_this_method": false}, "notes_on_the_results": {"notes": ["The remaining notes are on the crystal's structure and ground state.", "The magnetic order is undecided, since the lowest states are too close to rank with confidence.", "The gap depends on the order: in r²SCAN and on the same k-points, another state, with opposed spins and no net moment, has a gap that is 0.07 eV wider."]}, "run_times": {"this_property": ["Our DFT code, r²SCAN single point with Bader charges (11 atoms, 192 k-points, spin-polarised): 87 s on 16 vCPUs (Intel Xeon)."]}}